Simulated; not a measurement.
{"conductor": "NiSi2 (fluorite)", "space_group": "Fm-3m (225)", "shape": "a free-standing (110) film", "atoms_in_the_bare_cut's_repeat": "Ni9Si18", "nominal_thickness_nm_at_r²SCAN's_lattice": 1.71, "series": ["The (110) films of NiSi2 (fluorite)", "Conductors' bare films of about 1.8 nm in thickness"], "about": "The ballistic conductance counts the channels that are open along the current, with the atoms at rest. It's the most that this perfect periodic structure could pass, with ideal contacts, and isn't a resistivity: a real line conducts far less once it's longer than a mean free path, and roughness can scatter its surface's states most.", "method": "Plane-wave PAW DFT in VASP, in r²SCAN, PBEsol and RPBE, at 450 eV, with the datasets Si and Ni, about 15 Å of vacuum and no dipole correction. The structure is r²SCAN's, and in PBEsol and RPBE it's scaled evenly to that method's own bulk volume, without being relaxed again. The self-consistent run, which gives the work function, has a Gaussian smearing of 0.06 eV, and k-points that span 60 Å or more. In its fixed potential we took the bands and their slopes at 108 k-points in r²SCAN. Our own script then continued each level linearly across its cell of that mesh, found the chemical potential at 300 K, and averaged the number of open channels over the electrons' energies. The bulk's values are calculated likewise, along the same direction. The nominal thickness is that of a layer that holds the conductor's atoms at the bulk's mean volume for an atom. The excess energy is at 0 K, over as much of the bulk crystal as its atoms make. 1 fΩ m² is 10⁻¹⁵ Ω m², and one quantum is 77.5 µS.", "structure_found_by": "It's a flat cut through the crystal. It keeps r²SCAN's bulk lattice along its plane, in the shortest repeat. PBEsol relaxed all its atoms, both as cut and from a shaken start with no symmetry. The shaken one ended no lower, to within 8 meV, so r²SCAN then relaxed the other. Longer repeats and other packings weren't searched, so it needn't be the lowest form, and a real film might reconstruct or break up. r²SCAN's relaxation has 0.1 eV of smearing, and k-points that span 40 Å or more. With those it also tried a start with parallel moments and one with mixed signs. No moment of 0.1 μB stayed that lowers the cell by 3 meV, so the final runs start with no spin.", "tests": "Our sums gave free electrons' exact conductance within 1% in one, two and three dimensions, but they can miscount at a node or a small gap, usually upwards, unless the mesh there is very fine. Several metals' bulk conductances are within about 1% of those that a second code, our DFT code, gave by another method, and CoSi's and CuAl2's within 3%. A finer mesh moved most tested bulks' by at most about 1%. In seven films, of Cu, Ru, Mo, NiAl, MoP, CoSi and NbAs, a cutoff of 600 eV, 5 Å more vacuum, denser k-points or a finer mesh for the bands moved r²SCAN's conductance by at most 1.1%, its excess energy by 0.4% and its work function by 0.03 eV (0.7%). ", "lab_check": "The conductance hasn't been checked against measurements. The work functions missed our check, on 24 clean faces of ten elements, in films of 1.5 nm or more, against Derry, Kern and Worth's recommended values (as arXiv:1902.07811 quotes them). On average r²SCAN's were 0.28 eV (5.9%) off, PBEsol's 0.20 eV (4.2%) and RPBE's 0.41 eV (8.7%), mostly too low, where our mark was 5%. Their changes between faces were 38 to 43% off, against a mark of 35%, though about 89% had the right sign.", "results": {"r²SCAN": {"ballistic_conductance_along": {"[1-10]": {"in_quanta_of_2e2_over_h_per_nm_of_width": 9.23, "per_area_of_the_cross_section_per_fOhm_m2": 0.417, "the_bulk's_per_fOhm_m2": 0.551, "over_the_bulk's": 0.757, "quanta_with_the_chemical_potential_shifted_by_eV": {"-0.2": 7.77, "-0.1": 8.08, "+0.1": 9.55, "+0.2": 10.5}, "conductivity_over_the_bulk's_if_all_states_had_one_lifetime": 0.584}, "[001]": {"in_quanta_of_2e2_over_h_per_nm_of_width": 11.4, "per_area_of_the_cross_section_per_fOhm_m2": 0.514, "the_bulk's_per_fOhm_m2": 0.522, "over_the_bulk's": 0.984, "quanta_with_the_chemical_potential_shifted_by_eV": {"-0.2": 9.36, "-0.1": 10.3, "+0.1": 12.3, "+0.2": 12.8}, "conductivity_over_the_bulk's_if_all_states_had_one_lifetime": 0.828}}, "density_of_states_at_the_chemical_potential_per_eV_and_atom_of_the_conductor": 0.3, "the_bulk's_density_of_states": 0.272, "work_function_eV": 4.64, "excess_energy_eV_per_atom": 0.117, "excess_energy_per_nominal_surface_J_m2": 1.23}, "PBEsol": {"lengths_scaled_by": 1.0016, "ballistic_conductance_along": {"[1-10]": {"in_quanta_of_2e2_over_h_per_nm_of_width": 10.1, "per_area_of_the_cross_section_per_fOhm_m2": 0.454, "the_bulk's_per_fOhm_m2": 0.584, "over_the_bulk's": 0.778, "quanta_with_the_chemical_potential_shifted_by_eV": {"-0.2": 8.73, "-0.1": 9.34, "+0.1": 10.5, "+0.2": 11.3}, "conductivity_over_the_bulk's_if_all_states_had_one_lifetime": 0.604}, "[001]": {"in_quanta_of_2e2_over_h_per_nm_of_width": 11.9, "per_area_of_the_cross_section_per_fOhm_m2": 0.537, "the_bulk's_per_fOhm_m2": 0.552, "over_the_bulk's": 0.973, "quanta_with_the_chemical_potential_shifted_by_eV": {"-0.2": 9.94, "-0.1": 11.0, "+0.1": 12.6, "+0.2": 13.3}, "conductivity_over_the_bulk's_if_all_states_had_one_lifetime": 0.795}}, "density_of_states_at_the_chemical_potential_per_eV_and_atom_of_the_conductor": 0.318, "the_bulk's_density_of_states": 0.29, "work_function_eV": 4.66, "excess_energy_eV_per_atom": 0.128, "excess_energy_per_nominal_surface_J_m2": 1.35}, "RPBE": {"lengths_scaled_by": 1.0172, "ballistic_conductance_along": {"[1-10]": {"in_quanta_of_2e2_over_h_per_nm_of_width": 10.4, "per_area_of_the_cross_section_per_fOhm_m2": 0.464, "the_bulk's_per_fOhm_m2": 0.595, "over_the_bulk's": 0.779, "quanta_with_the_chemical_potential_shifted_by_eV": {"-0.2": 8.73, "-0.1": 9.99, "+0.1": 9.97, "+0.2": 11.2}, "conductivity_over_the_bulk's_if_all_states_had_one_lifetime": 0.603}, "[001]": {"in_quanta_of_2e2_over_h_per_nm_of_width": 12.2, "per_area_of_the_cross_section_per_fOhm_m2": 0.543, "the_bulk's_per_fOhm_m2": 0.569, "over_the_bulk's": 0.955, "quanta_with_the_chemical_potential_shifted_by_eV": {"-0.2": 9.44, "-0.1": 10.7, "+0.1": 12.7, "+0.2": 13.3}, "conductivity_over_the_bulk's_if_all_states_had_one_lifetime": 0.754}}, "density_of_states_at_the_chemical_potential_per_eV_and_atom_of_the_conductor": 0.325, "the_bulk's_density_of_states": 0.3, "work_function_eV": 4.5, "excess_energy_eV_per_atom": 0.094, "excess_energy_per_nominal_surface_J_m2": 0.96}}, "agreement_on_the_conductance_per_area": {"[1-10]": {"range_across_methods_as_percent_of_their_mean": 10, "it_is": "below the bulk's in every method"}, "[001]": {"range_across_methods_as_percent_of_their_mean": 5, "it_is": "within 3% of the bulk's in at least one method"}}, "inside_the_film": {"about": "In r²SCAN. The shares of the conductance along [1-10] weigh each state by its projections on the atoms' spheres, which favour d orbitals.", "layers": 9, "spacings_of_the_top_layers_in_the_bulk_and_here_A": [[1.903, 1.896], [1.903, 1.911], [1.903, 1.896]], "percent_of_the_conductance_by_layer_from_the_top": [["NiSi2", 13.0], ["NiSi2", 9.4], ["NiSi2", 9.7], ["NiSi2", 11.4], ["NiSi2", 13.0], ["NiSi2", 11.4], ["NiSi2", 9.7], ["NiSi2", 9.4], ["NiSi2", 13.0]]}, "structure_in_r²SCAN": {"repeat_A": [[3.8064, 0.0, 0.0], [0.0, 5.3831, 0.0]], "currents'_directions": {"[1-10]": [1.0, 0.0, 0.0], "[001]": [0.0, 1.0, 0.0]}, "atoms_A": [["Si", 1.903, 1.432, 7.472], ["Si", 1.903, 3.951, 7.472], ["Ni", 0.0, 0.0, 7.53], ["Si", 0.0, 4.032, 9.332], ["Si", 0.0, 1.351, 9.332], ["Ni", 1.903, 2.692, 9.498], ["Si", 1.903, 1.338, 11.308], ["Si", 1.903, 4.045, 11.308], ["Ni", 0.0, 0.0, 11.278], ["Si", 0.0, 4.034, 13.184], ["Si", 0.0, 1.349, 13.184], ["Ni", 1.903, 2.692, 13.215], ["Si", 1.903, 1.348, 15.1], ["Si", 1.903, 4.035, 15.1], ["Ni", 0.0, 0.0, 15.1], ["Si", 0.0, 4.034, 17.016], ["Si", 0.0, 1.349, 17.016], ["Ni", 1.903, 2.692, 16.985], ["Si", 1.903, 1.338, 18.892], ["Si", 1.903, 4.045, 18.892], ["Ni", 0.0, 0.0, 18.922], ["Si", 0.0, 4.032, 20.868], ["Si", 0.0, 1.351, 20.868], ["Ni", 1.903, 2.692, 20.702], ["Si", 1.903, 1.432, 22.728], ["Si", 1.903, 3.951, 22.728], ["Ni", 0.0, 0.0, 22.67]]}, "run_times": ["r²SCAN relaxation of a bulk crystal, in VASP, 2 runs (3 atoms): 15 to 37 s each on 16 vCPUs (Intel Xeon).", "r²SCAN bands of a bulk crystal, in VASP (3 atoms): 272 s on 32 vCPUs (AMD EPYC).", "PBEsol relaxation of a bulk crystal, in VASP, 2 runs (3 atoms): 10 to 131 s each on 16 vCPUs (AMD EPYC, Intel Xeon).", "PBEsol bands of a bulk crystal, in VASP (3 atoms): 109 s on 32 vCPUs (AMD EPYC).", "RPBE relaxation of a bulk crystal, in VASP, 2 runs (3 atoms): 12 to 18 s each on 16 vCPUs (AMD EPYC).", "RPBE bands of a bulk crystal, in VASP (3 atoms): 127 s on 32 vCPUs (AMD EPYC).", "PBEsol relaxation of a film, in VASP, 2 runs (27 atoms): 195 to 589 s each on 32 vCPUs (Intel Xeon).", "r²SCAN relaxation of a film, in VASP (27 atoms): 705 s on 32 vCPUs (AMD EPYC).", "r²SCAN single point of a film, in VASP, 2 runs (27 atoms): 891 to 1,064 s each on 32 vCPUs (AMD EPYC, Intel Xeon).", "r²SCAN bands of a film, in VASP (27 atoms): 1,936 s on 32 vCPUs (Intel Xeon).", "r²SCAN single point of a bulk crystal, in VASP (3 atoms): 211 s on 16 vCPUs (Intel Xeon).", "PBEsol bands of a film, in VASP (27 atoms): 951 s on 32 vCPUs (Intel Xeon).", "PBEsol single point of a bulk crystal, in VASP (3 atoms): 66 s on 16 vCPUs (Intel Xeon).", "RPBE bands of a film, in VASP (27 atoms): 1,400 s on 32 vCPUs (AMD EPYC).", "RPBE single point of a bulk crystal, in VASP (3 atoms): 81 s on 16 vCPUs (AMD EPYC)."]}